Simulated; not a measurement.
{"formula": "CaGd2Cu2Al7", "space_group": "R-3m", "property": "electric field gradients and quadrupole couplings", "method": {"name": "r²SCAN", "program": "dft", "known_error": "In our tests on 74 crystals, none a known magnet or with a U, 83 quadrupole couplings lay typically 10% from the measured ones, but small ones can be far off, and in four salts with nearly degenerate d orbitals Fe's Mössbauer splittings were mostly 1.6 to 3 times too large."}, "notes": ["The gradients are for atoms at rest. Vzz is the tensor's principal value of largest size. A coupling is the size of eQVzz/h, for the isotope's tabulated quadrupole moment Q (Stone, IAEA, INDC(NDS)-0833, 2021). A site's number counts its element's sites in the structure's order.", "Spin–orbit coupling is left out, which can move the gradients at and beside Gd. In our tests it moved some heavy elements' by next to nothing, and Bi's in Bi₂Se₃ by over half.", "The gradient at Gd is less sure than the known error says: in our tests on three metals, Gd's was 0.4 to 1.6 times the measured one.", "At Ca, Gd, Al1 and Al2, a coarser mesh of k-points may change the gradient by up to a quarter, or by 0.04 × 10²¹ V/m² where it is small.", "The gradients are those of the magnetic state, whose order, uneven filling of the orbitals or slight distortion can give a site a gradient or an asymmetry that the structure's symmetry forbids. Where it makes a site's atoms differ, the largest is given. An NQR line leaves out the hyperfine field of that order, which would split it.", "The remaining notes are on the crystal's structure and ground state.", "r²SCAN can choose the wrong magnetic order in a metal."], "caution": "Some of these results are doubtful; see the notes after them.", "structure": {"cell": {"a": 5.522, "c": 25.499}, "sites": [["Ca", "3a", 0, 0, 0], ["Gd", "6c", 0, 0, 0.143], ["Cu", "6c", 0, 0, 0.3352], ["Al", "3b", 0, 0, 0.5], ["Al", "18h", 0.1639, 0.8361, 0.2554]], "relaxed_in": "r²SCAN", "starting_structure": "a calculated one from the Open Quantum Materials Database"}, "values": {"sites": {"Ca": {"Vzz_1e21_V_per_m2": 0.92, "asymmetry": 0.0, "isotope": "43Ca", "quadrupole_coupling_size_MHz": 0.912, "highest_NQR_line_MHz": 0.195}, "Gd": {"Vzz_1e21_V_per_m2": 2.87, "asymmetry": 0.0, "isotope": "155Gd", "quadrupole_coupling_size_MHz": 88.1, "highest_NQR_line_MHz": 44.0}, "Cu": {"Vzz_1e21_V_per_m2": -0.86, "asymmetry": 0.0, "Vzz_axis": "along c", "isotope": "63Cu", "quadrupole_coupling_size_MHz": 4.6, "highest_NQR_line_MHz": 2.3}, "Al1": {"Vzz_1e21_V_per_m2": 1.32, "asymmetry": 0.0, "isotope": "27Al", "quadrupole_coupling_size_MHz": 4.67, "highest_NQR_line_MHz": 1.4}, "Al2": {"Vzz_1e21_V_per_m2": 0.81, "asymmetry": 0.88, "isotope": "27Al", "quadrupole_coupling_size_MHz": 2.87, "highest_NQR_line_MHz": 0.774}}}, "ground_state": {"method": "r²SCAN", "program": "dft", "energy_above_hull_meV_per_atom": 2, "magnetic_order": "antiferromagnetic"}, "notes_on_the_results": {"notes": ["By Löwdin's projections, Cu's d orbitals hold 9.73 electrons, and dxy + dx²−y² − (dxz + dyz)/2 − dz² is +0.06, with z along the axis of Vzz. These counts move charge from anions to cations, so they compare only between sites with like neighbours, and to about 0.03 electron. A positive imbalance makes Vzz more positive, but uneven p orbitals, which aren't counted, often outweigh it.", "Where the asymmetry is near 1, Vzz's sign and axis say little."]}, "run_times": {"this_property": ["r²SCAN single point with electric field gradients, 2 runs (24 atoms, spin-polarised): 37 s (432 k-points) and 45 s (256 k-points) on 16 vCPUs.", "r²SCAN single point (24 atoms, 256 k-points, spin-polarised): 42 s on 16 vCPUs (AMD EPYC).", "Together these used 33 vCPU-minutes."]}}